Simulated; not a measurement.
{"formula": "MnTi3Te6", "space_group": "R-3", "property": "band gap", "method": {"name": "HSE06, without phonons or spin–orbit coupling", "program": "dft", "known_error": "In our tests HSE06 left no gap in two magnets that are measured to have one of about 1 eV or more."}, "notes": ["The calculation keeps the crystal's symmetry, so it could miss a gap that needs orbitals or charges to order, or atoms to pair.", "The remaining notes are on the crystal's structure and ground state.", "r²SCAN can give a metal moments that are too large, or that the real one lacks, and can choose the wrong order."], "values": {"band_gap_eV": 0.0}, "structure": {"cell": {"a": 6.757, "c": 19.959}, "sites": [["Mn", "3a", 0, 0, 0], ["Ti", "3b", 0, 0, 0.5], ["Ti", "6c", 0, 0, 0.1646], ["Te", "18f", 0.0011, 0.3406, 0.9166]], "relaxed_in": "r²SCAN", "starting_structure": "a guess, made by putting other elements into a known structure and scaling its cell"}, "ground_state": {"method": "r²SCAN", "program": "dft", "energy_above_hull_meV_per_atom": 12, "band_gap_eV": 0.0, "band_gap_with_spin_orbit_eV": 0.0, "magnetic_order": "ferrimagnetic"}, "notes_on_the_results": {"notes": ["The bands touch, cross or nearly do, so any gap is under 0.05 eV.", "The band edges aren't followed once the gap has closed, so how far the bands overlap or have crossed is unknown.", "It isn't counted as a half-metal in HSE06: the minority spin has a gap of 0.10 eV, but the Fermi level lies at or beyond its lower edge."]}, "run_times": {"this_property": ["HSE06 single point with band energies, 2 runs (10 atoms, 4×4×4 k-mesh, bands at 7 k-points, spin-polarised): 84 s to 2.9 min each on 16 vCPUs (AMD EPYC).", "PBEsol+U single point, 5 runs (10 atoms, 16 k-points, spin-polarised): 10 to 69 s each on 4 vCPUs (AMD EPYC), summing to 3.6 min.", "PBEsol+U search for the lowest filling of the orbitals (10 atoms, 16 k-points, spin-polarised, light settings): 4.0 min on 4 vCPUs (AMD EPYC).", "PBEsol+U single point (10 atoms, 16 k-points, spin-polarised): 3.9 min on 4 vCPUs (AMD EPYC).", "Together these used 1.9 vCPU-hours."]}}